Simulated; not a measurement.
{"formula": "Ba2PdPtCu6", "space_group": "R-3m", "property": "orbital make-up of the electronic states", "method": {"name": "r²SCAN, with Löwdin's projections of the states", "program": "our DFT code", "known_error": "In our tests on 61 crystals, our DFT code and VASP agreed within 0.05 eV on a centre and 1 point on a share nine times in ten, but another choice of orbitals often changes a share by 10 to 60% of itself, and typically moves a centre by 0.1 eV, or by 0.3 for an early metal's d and 0.7 for a metal's p."}, "notes": ["Our DFT code projects the states on free atoms' orbitals, made orthogonal by Löwdin's method, and our own script averages over energy, so counts and shares are approximate.", "A shell's centre is the mean energy of the middle 80% of its filled states, over all its element's atoms, and its marks are the means around their 10% and 90% points. Its count includes its share of the bonds, so a formally empty shell has one too.", "Energies are from the Fermi level, and states are counted down to −12 eV, or −17 for Ba 5p. A shell may have gaps between its marks, so its centre is a mean and needn't be a level. Weight in a distant band can pull a mark far out, and the centre too.", "Densities of states are of both spins, and are converged to about 5%, except beside narrow peaks and in dips. Those at the Fermi level are averaged over about 0.1 eV, so beside a steep edge they take in its tail.", "The empty d shell of Ba is projected on for the shares, and not for the counts.", "The d shell of Ba is wide enough to take in part of the neighbours' states, so its weight at the Fermi level can be too high.", "These states are calculated without spin–orbit coupling, which would split Ba 5p and Pt 5d."], "caution": "Some of these results are doubtful; see the notes after them.", "values": {"filled_shells": {"Ba 5p": {"electrons_per_atom": 6.0, "centre_eV": -13.94, "lower_mark_eV": -14.2, "upper_mark_eV": -13.7}, "Pd 4d": {"electrons_per_atom": 9.6, "centre_eV": -2.58, "lower_mark_eV": -4.0, "upper_mark_eV": -1.1}, "Pt 5d": {"electrons_per_atom": 9.3, "centre_eV": -3.24, "lower_mark_eV": -4.8, "upper_mark_eV": -1.1}, "Cu 3d": {"electrons_per_atom": 9.8, "centre_eV": -2.46, "lower_mark_eV": -3.7, "upper_mark_eV": -1.4}}, "states_at_the_fermi_level_per_eV_per_atom": 0.085, "mean_states_per_eV_per_atom_in_ranges_from_the_fermi_level": {"−1.5 to 0 eV": 0.89, "−0.3 to 0 eV": 0.42, "0 to 0.3 eV": 0.073, "0 to 1.5 eV": 0.4}, "shares_at_the_fermi_level_percent": {"Ba 5d": 17, "Cu 3d": 16, "Pt 5d": 6, "Pd 4d": 5, "the rest": 56}, "states_at_the_fermi_level_per_eV_per_atom_of_its_element": {"Ba 5d": 0.075, "Pd 4d": 0.04, "Pt 5d": 0.05, "Cu 3d": 0.023}}, "structure": {"cell": {"a": 6.534, "c": 16.319}, "sites": [["Ba", "6c", 0, 0, 0.3025], ["Pd", "3a", 0, 0, 0], ["Pt", "3b", 0, 0, 0.5], ["Cu", "18h", 0.1242, 0.8758, 0.1281]], "relaxed_in": "r²SCAN", "starting_structure": "a calculated one from the Alexandria database"}, "ground_state": {"method": "r²SCAN", "program": "our DFT code", "energy_above_hull_meV_per_atom": 96, "magnetic_order": "none"}, "notes_on_the_results": {"notes": ["Within 1.5 eV of the Fermi level the density of states, per eV and atom and averaged over about 0.1 eV, is highest (1.87) at the lower end of that range. Within 1.5 eV of the Fermi level it is lowest (0.053) at +0.05 eV.", "The rest of the states lies in shells that aren't named, such as most elements' outer s, or in no orbital, as between the atoms. At the Fermi level it is so large that the named shells are a poor description. Most metals' empty p shells aren't projected on, so their neighbours' counts and shares take in part of that weight.", "The remaining notes are on the crystal's structure and ground state.", "The crystal's relaxation began in space group R-3 with 10 atoms in the primitive cell, and ended within 0.03 Å of the higher symmetry of space group R-3m.", "Started from a learned potential's guess instead, DFT relaxes the crystal into another form, with space group R-3 and 19.40 Å³ per atom, which is 6 meV per atom lower, and which the energy above the hull doesn't count.", "The ground state's bands, in r²SCAN, touch or overlap only slightly, and that functional can close a real gap."]}, "run_times": {"this_property": ["Our DFT code, r²SCAN single point with density of states, 2 runs (10 atoms, 6×6×6 k-mesh, 12×12×12 k-mesh for the density of states): 36 to 53 s each on 16 vCPUs (Intel Xeon).", "Of these, the runs added for the analysis of the shells (methods run: r²SCAN) used 9.6 vCPU-minutes.", "Of these, the runs added for the analysis of the Fermi level (methods run: r²SCAN) used 14 vCPU-minutes.", "A calculation may also rest on runs that weren't added for it."]}}